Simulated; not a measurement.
{"formula": "CoNiZnGa", "space_group": "F-43m", "property": "altermagnetism and spin splitting", "method": {"name": "r²SCAN", "program": "dft", "known_error": "Its classing of a given order agreed with a second analysis for all 137 antiferromagnets in our tests, so it is as sure as the calculated order and structure."}, "notes": ["The remaining notes are on the crystal's structure and ground state.", "r²SCAN puts the magnetic metals Cr, Fe and Co too low in energy beside many of their compounds, so one that has been made can seem unstable, most of all where that element is among its competing phases.", "r²SCAN can give a metal moments that are too large, or that the real one lacks, and can choose the wrong order."], "structure": {"cell": {"a": 5.734}, "sites": [["Co", "4a", 0, 0, 0], ["Ni", "4b", 0.5, 0.5, 0.5], ["Zn", "4c", 0.25, 0.25, 0.25], ["Ga", "4d", 0.75, 0.75, 0.75]], "relaxed_in": "r²SCAN", "starting_structure": "a calculated one from the Open Quantum Materials Database"}, "values": {"is_altermagnet": false, "largest_spin_moment_within_a_sphere_μB": 1.31}, "ground_state": {"method": "r²SCAN", "program": "dft", "energy_above_hull_meV_per_atom": 8, "magnetic_order": "antiferromagnetic"}, "notes_on_the_results": {"notes": ["In the calculated order, spins are opposed in 2/3 of the Co–Co pairs at 4.05 Å and in none at 5.73 Å. The real crystal's pattern can be another.", "It isn't an altermagnet, since a translation takes one spin's atoms to the other's, which makes the two spins' bands the same at every k-point. None of the orders that were searched is one."]}}